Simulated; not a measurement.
{"material": "amorphous Dy₁O₀.₉₁N₀.₃₉ on GaN", "family": "amorphous insulators on GaN and silicon carbide", "design": {"channel": "GaN", "host": "Dy", "guest": null, "share": 0.3, "nitrogen": 0.3}, "what": "one periodic stack of amorphous Dy₁O₀.₉₁N₀.₃₉ and GaN(0001), with two interfaces", "formula": "Dy46Ga120H18N140O48", "method": "Quenched from the melt with the learned potential PET-MAD, and partly relaxed in r²SCAN (our DFT code) with the channel's inner planes held. The barriers use this stack's line-up, HSE06 edges for the channel, and dielectric-dependent PBE0 edges for the vibrating glass. The channel is two mirrored halves, whose backs are capped with hydrogen and face each other across a gap.", "check_against_measurements": {"summary": "Barriers for holes were compared with 18 photoemission values from three groups, mostly of simple oxides on GaN. A change of insulator within one group's values was 0.63 eV off, against 1.03 eV for predicting no change, but among the metal oxides alone it was hardly better than predicting no change. Barriers for electrons failed the same check (1.6 eV off, no better than no change), and oxynitrides, the interface's own dipole and the other properties are unchecked.", "properties": {"barrier for holes": {"bar": "missed, with an error in a change of 0.63 eV, where 0.5 was allowed and predicting no change gives 1.03", "least_change_taken_as_resolved": "0.65 eV"}}, "failed": {"barrier for electrons": "an error in a change of 1.63 eV, against a bar of 0.50 and 1.60 for predicting no change"}}, "known_limit": "Against 12 measured cases on GaN and SiC, ten of this method's conduction edges were within about 0.8 eV, as often high as low. MgO's was about 3 eV too low, and that of an oxide of Al and Ti 1.5 eV too high. So a change in the barrier for electrons between insulators was no better than predicting none. Where our DFT code holds a lanthanide's 4f shell in the core, it uses pslibrary's PAW files with an added f projector. That projector was set by agreement with VASP, so a repeat in VASP isn't wholly independent.", "caveats": ["The learned potential treated Dy as Y. DFT has Dy with its 4f shell in the core, so the edges leave out any 4f levels.", "By our own rule, a cell is partly crystallised if its cations' strongest Bragg peak is over half a perfect crystal's. Glassy ones have 0.15 to 0.4 of it, and some lie between.", "The hybrid's gaps of these glasses can miss those of real films by about 2 eV either way. Silica's is 9.9 eV against a measured 8.9 (Afanas'ev and Stesmans, 2000), and MgO's barriers on GaN are 2.3 eV for holes and 0.1 for electrons, against a measured 1.2 and 2.8 (Supardan and colleagues, 2019)."], "quench_ps": 13.8, "partly_crystallised": false, "strongest_bragg_peak_of_the_cations": 0.343, "barriers_ev": {"electrons": 0.832, "holes": -0.764}, "r2scan_gap_at_one_k_point_ev": 0.758, "largest_force_left_ev_angstrom": 0.042, "structure_from_learned_potential": {"lattice_angstrom": [[9.567, 5.524, 0.0], [-9.567, 5.524, 0.0], [0.0, 0.0, 48.605]], "sites_fractional": [["Ga", 0.9945, 0.5143, 0.5815], ["Ga", 0.1697, 0.838, 0.5689], ["Ga", 0.9976, 0.9912, 0.5757], ["Ga", 0.1658, 0.3374, 0.5699], ["Ga", 0.3326, 0.671, 0.5782], ["Ga", 0.328, 0.1772, 0.5842], ["Ga", 0.5029, 0.506, 0.5786], ["Ga", 0.6632, 0.8377, 0.5768], ["Ga", 0.5044, 0.0046, 0.5787], ["Ga", 0.667, 0.3349, 0.5773], ["Ga", 0.823, 0.663, 0.5748], ["Ga", 0.8462, 0.1715, 0.5796], ["N", 0.1654, 0.6678, 0.5636], ["N", 0.336, 0.0111, 0.5664], ["N", 0.1642, 0.1675, 0.5646], ["N", 0.3344, 0.5043, 0.5644], ["N", 0.4955, 0.8365, 0.564], ["N", 0.4962, 0.3343, 0.5657], ["N", 0.6613, 0.6712, 0.5627], ["N", 0.8359, 0.0019, 0.5642], ["N", 0.6741, 0.1678, 0.5655], ["N", 0.8299, 0.4999, 0.5633], ["N", 0.9971, 0.827, 0.5617], ["N", 0.0011, 0.3457, 0.5654], ["Ga", 0.166, 0.664, 0.5233], ["Ga", 0.337, 0.0047, 0.524], ["Ga", 0.1675, 0.1652, 0.5235], ["Ga", 0.3361, 0.5027, 0.5233], ["Ga", 0.4995, 0.8339, 0.524], ["Ga", 0.4994, 0.3336, 0.5251], ["Ga", 0.6655, 0.6671, 0.5233], ["Ga", 0.833, 0.0004, 0.524], ["Ga", 0.6682, 0.167, 0.5247], ["Ga", 0.8331, 0.4995, 0.5237], ["Ga", 0.9978, 0.832, 0.5219], ["Ga", 0.9974, 0.3347, 0.5239], ["N", 0.0, 0.5, 0.5107], ["N", 0.1667, 0.8333, 0.5107], ["N", 0.0, 0.0, 0.5107], ["N", 0.1667, 0.3333, 0.5107], ["N", 0.3333, 0.6667, 0.5107], ["N", 0.3333, 0.1667, 0.5107], ["N", 0.5, 0.5, 0.5107], ["N", 0.6667, 0.8333, 0.5107], ["N", 0.5, 0.0, 0.5107], ["N", 0.6667, 0.3333, 0.5107], ["N", 0.8333, 0.6667, 0.5107], ["N", 0.8333, 0.1667, 0.5107], ["Ga", 0.0, 0.5, 0.4704], ["Ga", 0.1667, 0.8333, 0.4704], ["Ga", 0.0, 0.0, 0.4704], ["Ga", 0.1667, 0.3333, 0.4704], ["Ga", 0.3333, 0.6667, 0.4704], ["Ga", 0.3333, 0.1667, 0.4704], ["Ga", 0.5, 0.5, 0.4704], ["Ga", 0.6667, 0.8333, 0.4704], ["Ga", 0.5, 0.0, 0.4704], ["Ga", 0.6667, 0.3333, 0.4704], ["Ga", 0.8333, 0.6667, 0.4704], ["Ga", 0.8333, 0.1667, 0.4704], ["N", 0.1667, 0.6667, 0.4572], ["N", 0.3333, 1.0, 0.4572], ["N", 0.1667, 0.1667, 0.4572], ["N", 0.3333, 0.5, 0.4572], ["N", 0.5, 0.8333, 0.4572], ["N", 0.5, 0.3333, 0.4572], ["N", 0.6667, 0.6667, 0.4572], ["N", 0.8333, 1.0, 0.4572], ["N", 0.6667, 0.1667, 0.4572], ["N", 0.8333, 0.5, 0.4572], ["N", 0.0, 0.8333, 0.4572], ["N", 1.0, 0.3333, 0.4572], ["Ga", 0.1667, 0.6667, 0.417], ["Ga", 0.3333, 1.0, 0.417], ["Ga", 0.1667, 0.1667, 0.417], ["Ga", 0.3333, 0.5, 0.417], ["Ga", 0.5, 0.8333, 0.417], ["Ga", 0.5, 0.3333, 0.417], ["Ga", 0.6667, 0.6667, 0.417], ["Ga", 0.8333, 1.0, 0.417], ["Ga", 0.6667, 0.1667, 0.417], ["Ga", 0.8333, 0.5, 0.417], ["Ga", 0.0, 0.8333, 0.417], ["Ga", 1.0, 0.3333, 0.417], ["N", 0.0, 0.5, 0.4038], ["N", 0.1667, 0.8333, 0.4038], ["N", 0.0, 0.0, 0.4038], ["N", 0.1667, 0.3333, 0.4038], ["N", 0.3333, 0.6667, 0.4038], ["N", 0.3333, 0.1667, 0.4038], ["N", 0.5, 0.5, 0.4038], ["N", 0.6667, 0.8333, 0.4038], ["N", 0.5, 0.0, 0.4038], ["N", 0.6667, 0.3333, 0.4038], ["N", 0.8333, 0.6667, 0.4038], ["N", 0.8333, 0.1667, 0.4038], ["Ga", 0.0, 0.5, 0.3635], ["Ga", 0.1667, 0.8333, 0.3635], ["Ga", 0.0, 0.0, 0.3635], ["Ga", 0.1667, 0.3333, 0.3635], ["Ga", 0.3333, 0.6667, 0.3635], ["Ga", 0.3333, 0.1667, 0.3635], ["Ga", 0.5, 0.5, 0.3635], ["Ga", 0.6667, 0.8333, 0.3635], ["Ga", 0.5, 0.0, 0.3635], ["Ga", 0.6667, 0.3333, 0.3635], ["Ga", 0.8333, 0.6667, 0.3635], ["Ga", 0.8333, 0.1667, 0.3635], ["N", 0.1667, 0.6667, 0.3504], ["N", 0.3333, 1.0, 0.3504], ["N", 0.1667, 0.1667, 0.3504], ["N", 0.3333, 0.5, 0.3504], ["N", 0.5, 0.8333, 0.3504], ["N", 0.5, 0.3333, 0.3504], ["N", 0.6667, 0.6667, 0.3504], ["N", 0.8333, 1.0, 0.3504], ["N", 0.6667, 0.1667, 0.3504], ["N", 0.8333, 0.5, 0.3504], ["N", 0.0, 0.8333, 0.3504], ["N", 1.0, 0.3333, 0.3504], ["H", 0.3333, 1.0, 0.3294], ["H", 0.1667, 0.1667, 0.3294], ["H", 0.3333, 0.5, 0.3294], ["H", 0.5, 0.8333, 0.3294], ["H", 0.6667, 0.6667, 0.3294], ["H", 0.6667, 0.1667, 0.3294], ["H", 0.8333, 0.5, 0.3294], ["H", 0.0, 0.8333, 0.3294], ["H", 1.0, 0.3333, 0.3294], ["Ga", 0.0014, 0.5023, 0.0084], ["Ga", 0.1645, 0.8305, 0.9992], ["Ga", 0.0064, 0.0027, 0.9979], ["Ga", 0.1666, 0.3419, 0.9947], ["Ga", 0.3387, 0.6695, 0.0], ["Ga", 0.3354, 0.17, 0.0066], ["Ga", 0.4969, 0.4983, 0.9966], ["Ga", 0.665, 0.8308, 0.0072], ["Ga", 0.5013, 0.0033, 0.9979], ["Ga", 0.6736, 0.3346, 0.9984], ["Ga", 0.8331, 0.6692, 0.0014], ["Ga", 0.8334, 0.1669, 0.0074], ["N", 0.1708, 0.6684, 0.0136], ["N", 0.3327, 0.9988, 0.0124], ["N", 0.1679, 0.1741, 0.0116], ["N", 0.3319, 0.5, 0.0124], ["N", 0.5021, 0.8396, 0.0135], ["N", 0.5067, 0.3348, 0.0126], ["N", 0.663, 0.6635, 0.0138], ["N", 0.8368, 0.9999, 0.0121], ["N", 0.6661, 0.1664, 0.0131], ["N", 0.8332, 0.5011, 0.0141], ["N", 0.0024, 0.8368, 0.0131], ["N", 0.0006, 0.3331, 0.0139], ["Ga", 0.1695, 0.6691, 0.0546], ["Ga", 0.3331, 0.9986, 0.0538], ["Ga", 0.1656, 0.1683, 0.0533], ["Ga", 0.3334, 0.4994, 0.0525], ["Ga", 0.4985, 0.834, 0.0544], ["Ga", 0.5024, 0.3358, 0.0537], ["Ga", 0.6653, 0.6638, 0.0543], ["Ga", 0.8352, 0.9993, 0.0549], ["Ga", 0.6642, 0.1667, 0.0542], ["Ga", 0.8314, 0.4999, 0.0547], ["Ga", 0.0008, 0.834, 0.0533], ["Ga", 0.0026, 0.3336, 0.0552], ["N", 0.0, 0.5, 0.0666], ["N", 0.1667, 0.8333, 0.0666], ["N", 0.0, 0.0, 0.0666], ["N", 0.1667, 0.3333, 0.0666], ["N", 0.3333, 0.6667, 0.0666], ["N", 0.3333, 0.1667, 0.0666], ["N", 0.5, 0.5, 0.0666], ["N", 0.6667, 0.8333, 0.0666], ["N", 0.5, 0.0, 0.0666], ["N", 0.6667, 0.3333, 0.0666], ["N", 0.8333, 0.6667, 0.0666], ["N", 0.8333, 0.1667, 0.0666], ["Ga", 0.0, 0.5, 0.1069], ["Ga", 0.1667, 0.8333, 0.1069], ["Ga", 0.0, 0.0, 0.1069], ["Ga", 0.1667, 0.3333, 0.1069], ["Ga", 0.3333, 0.6667, 0.1069], ["Ga", 0.3333, 0.1667, 0.1069], ["Ga", 0.5, 0.5, 0.1069], ["Ga", 0.6667, 0.8333, 0.1069], ["Ga", 0.5, 0.0, 0.1069], ["Ga", 0.6667, 0.3333, 0.1069], ["Ga", 0.8333, 0.6667, 0.1069], ["Ga", 0.8333, 0.1667, 0.1069], ["N", 0.1667, 0.6667, 0.12], ["N", 0.3333, 1.0, 0.12], ["N", 0.1667, 0.1667, 0.12], ["N", 0.3333, 0.5, 0.12], ["N", 0.5, 0.8333, 0.12], ["N", 0.5, 0.3333, 0.12], ["N", 0.6667, 0.6667, 0.12], ["N", 0.8333, 1.0, 0.12], ["N", 0.6667, 0.1667, 0.12], ["N", 0.8333, 0.5, 0.12], ["N", 0.0, 0.8333, 0.12], ["N", 1.0, 0.3333, 0.12], ["Ga", 0.1667, 0.6667, 0.1603], ["Ga", 0.3333, 1.0, 0.1603], ["Ga", 0.1667, 0.1667, 0.1603], ["Ga", 0.3333, 0.5, 0.1603], ["Ga", 0.5, 0.8333, 0.1603], ["Ga", 0.5, 0.3333, 0.1603], ["Ga", 0.6667, 0.6667, 0.1603], ["Ga", 0.8333, 1.0, 0.1603], ["Ga", 0.6667, 0.1667, 0.1603], ["Ga", 0.8333, 0.5, 0.1603], ["Ga", 0.0, 0.8333, 0.1603], ["Ga", 1.0, 0.3333, 0.1603], ["N", 0.0, 0.5, 0.1735], ["N", 0.1667, 0.8333, 0.1735], ["N", 0.0, 0.0, 0.1735], ["N", 0.1667, 0.3333, 0.1735], ["N", 0.3333, 0.6667, 0.1735], ["N", 0.3333, 0.1667, 0.1735], ["N", 0.5, 0.5, 0.1735], ["N", 0.6667, 0.8333, 0.1735], ["N", 0.5, 0.0, 0.1735], ["N", 0.6667, 0.3333, 0.1735], ["N", 0.8333, 0.6667, 0.1735], ["N", 0.8333, 0.1667, 0.1735], ["Ga", 0.0, 0.5, 0.2137], ["Ga", 0.1667, 0.8333, 0.2137], ["Ga", 0.0, 0.0, 0.2137], ["Ga", 0.1667, 0.3333, 0.2137], ["Ga", 0.3333, 0.6667, 0.2137], ["Ga", 0.3333, 0.1667, 0.2137], ["Ga", 0.5, 0.5, 0.2137], ["Ga", 0.6667, 0.8333, 0.2137], ["Ga", 0.5, 0.0, 0.2137], ["Ga", 0.6667, 0.3333, 0.2137], ["Ga", 0.8333, 0.6667, 0.2137], ["Ga", 0.8333, 0.1667, 0.2137], ["N", 0.1667, 0.6667, 0.2269], ["N", 0.3333, 1.0, 0.2269], ["N", 0.1667, 0.1667, 0.2269], ["N", 0.3333, 0.5, 0.2269], ["N", 0.5, 0.8333, 0.2269], ["N", 0.5, 0.3333, 0.2269], ["N", 0.6667, 0.6667, 0.2269], ["N", 0.8333, 1.0, 0.2269], ["N", 0.6667, 0.1667, 0.2269], ["N", 0.8333, 0.5, 0.2269], ["N", 0.0, 0.8333, 0.2269], ["N", 1.0, 0.3333, 0.2269], ["H", 0.3333, 1.0, 0.2479], ["H", 0.1667, 0.1667, 0.2479], ["H", 0.3333, 0.5, 0.2479], ["H", 0.5, 0.8333, 0.2479], ["H", 0.6667, 0.6667, 0.2479], ["H", 0.6667, 0.1667, 0.2479], ["H", 0.8333, 0.5, 0.2479], ["H", 0.0, 0.8333, 0.2479], ["H", 1.0, 0.3333, 0.2479], ["N", 0.1355, 0.3575, 0.957], ["Dy", 0.648, 0.4854, 0.7666], ["Dy", 0.5176, 0.918, 0.8546], ["O", 0.3668, 0.7044, 0.963], ["Dy", 0.4319, 0.6307, 0.8194], ["O", 0.5536, 0.6098, 0.7864], ["Dy", 0.1114, 0.7109, 0.877], ["N", 0.8814, 0.2936, 0.7797], ["O", 0.0316, 0.9567, 0.611], ["O", 0.0914, 0.1174, 0.6843], ["N", 0.9218, 0.6081, 0.9121], ["O", 0.6524, 0.857, 0.614], ["O", 0.4967, 0.9801, 0.902], ["Dy", 0.7112, 0.036, 0.6421], ["Dy", 0.3386, 0.84, 0.9361], ["O", 0.8545, 0.3134, 0.908], ["N", 0.8624, 0.6557, 0.6713], ["N", 0.5654, 0.2949, 0.9021], ["Dy", 0.6686, 0.4923, 0.9391], ["N", 0.5467, 0.9139, 0.6782], ["O", 0.0504, 0.0407, 0.8231], ["Dy", 0.2166, 0.9648, 0.8229], ["N", 0.6708, 0.5381, 0.851], ["Dy", 0.3702, 0.0766, 0.8861], ["O", 0.4686, 0.4118, 0.7386], ["N", 0.2011, 0.88, 0.6605], ["O", 0.5413, 0.6055, 0.6754], ["O", 0.5037, 0.0175, 0.9604], ["Dy", 0.0079, 0.7661, 0.632], ["Dy", 0.0251, 0.4397, 0.8121], ["O", 0.9745, 0.4434, 0.6787], ["O", 0.1096, 0.6775, 0.7398], ["Dy", 0.4472, 0.3819, 0.8691], ["O", 0.0947, 0.3791, 0.7336], ["O", 0.8216, 0.9266, 0.8615], ["O", 0.8412, 0.944, 0.6576], ["O", 0.3101, 0.4432, 0.8457], ["Dy", 0.8578, 0.0642, 0.8267], ["O", 0.076, 0.8931, 0.7151], ["Dy", 0.647, 0.1751, 0.927], ["O", 0.8656, 0.1014, 0.7173], ["N", 0.9894, 0.5542, 0.6193], ["Dy", 0.806, 0.4365, 0.6509], ["O", 0.5598, 0.3665, 0.6676], ["O", 0.1586, 0.8043, 0.9617], ["O", 0.517, 0.7267, 0.8606], ["O", 0.7548, 0.4442, 0.7308], ["O", 0.02, 0.0083, 0.9604], ["O", 0.4195, 0.1065, 0.7162], ["Dy", 0.2406, 0.0439, 0.6895], ["Dy", 0.1412, 0.5117, 0.6412], ["Dy", 0.7005, 0.719, 0.876], ["Dy", 0.2091, 0.2548, 0.8179], ["Dy", 0.8914, 0.914, 0.6998], ["N", 0.2556, 0.6532, 0.676], ["Dy", 0.1379, 0.3898, 0.8781], ["O", 0.3099, 0.3834, 0.9031], ["Dy", 0.0188, 0.8001, 0.7556], ["N", 0.1898, 0.5926, 0.9074], ["Dy", 0.7812, 0.4372, 0.8799], ["O", 0.0301, 0.8165, 0.8479], ["O", 0.4212, 0.69, 0.7426], ["O", 0.5116, 0.013, 0.6174], ["Dy", 0.9949, 0.8183, 0.9376], ["Dy", 0.0002, 0.4772, 0.9339], ["O", 0.309, 0.8925, 0.8564], ["N", 0.9691, 0.5312, 0.8485], ["Dy", 0.0613, 0.1215, 0.6374], ["Dy", 0.607, 0.0853, 0.7073], ["O", 0.2364, 0.5494, 0.7921], ["Dy", 0.8695, 0.637, 0.8264], ["Dy", 0.9705, 0.1695, 0.759], ["Dy", 0.6878, 0.7183, 0.6394], ["O", 0.5558, 0.979, 0.7527], ["O", 0.8897, 0.5944, 0.7823], ["Dy", 0.9396, 0.4603, 0.7473], ["O", 0.0434, 0.1763, 0.8947], ["N", 0.8242, 0.6578, 0.9045], ["Dy", 0.0841, 0.6895, 0.6923], ["O", 0.1722, 0.3427, 0.6547], ["N", 0.23, 0.9345, 0.7776], ["Dy", 0.1497, 0.1833, 0.9309], ["N", 0.3092, 0.1682, 0.8501], ["O", 0.905, 0.1751, 0.6167], ["N", 0.1638, 0.9741, 0.907], ["N", 0.2021, 0.2381, 0.7719], ["Dy", 0.3593, 0.1664, 0.7561], ["O", 0.6697, 0.3281, 0.6148], ["O", 0.7987, 0.9964, 0.7843], ["Dy", 0.6441, 0.8099, 0.7609], ["Dy", 0.335, 0.5243, 0.9377], ["Dy", 0.3079, 0.4597, 0.7549], ["Dy", 0.3989, 0.4081, 0.6484], ["Dy", 0.6508, 0.131, 0.7876], ["O", 0.3102, 0.6666, 0.6154], ["Dy", 0.0318, 0.2886, 0.6934], ["O", 0.7156, 0.34, 0.9613], ["O", 0.8054, 0.6708, 0.6118], ["O", 0.6776, 0.0969, 0.8321], ["Dy", 0.4457, 0.7068, 0.6975], ["Dy", 0.0467, 0.0092, 0.8704], ["O", 0.5503, 0.2611, 0.7805], ["Dy", 0.6703, 0.5394, 0.7012], ["O", 0.0326, 0.2797, 0.836], ["O", 0.4572, 0.8358, 0.8078], ["N", 0.4885, 0.4819, 0.959], ["O", 0.5078, 0.5405, 0.6157], ["Dy", 0.3662, 0.8345, 0.6462], ["N", 0.3185, 0.207, 0.6231], ["O", 0.8265, 0.6644, 0.9645], ["Dy", 0.3357, 0.8033, 0.7681], ["N", 0.7688, 0.7467, 0.7346], ["O", 0.6951, 0.2034, 0.6667], ["Dy", 0.5033, 0.1862, 0.6392]]}, "structure_after_r2scan": {"lattice_angstrom": [[9.567, 5.524, 0.0], [-9.567, 5.524, 0.0], [0.0, 0.0, 48.605]], "sites_fractional": [["Ga", 0.994, 0.5123, 0.5822], ["Ga", 0.1677, 0.8369, 0.5699], ["Ga", 0.9985, 0.9884, 0.5763], ["Ga", 0.1655, 0.3344, 0.5708], ["Ga", 0.3315, 0.6681, 0.5783], ["Ga", 0.3292, 0.1749, 0.5841], ["Ga", 0.5026, 0.5034, 0.5789], ["Ga", 0.6628, 0.8338, 0.5773], ["Ga", 0.5046, 0.0012, 0.579], ["Ga", 0.6672, 0.3322, 0.578], ["Ga", 0.8236, 0.6619, 0.5749], ["Ga", 0.8462, 0.1681, 0.58], ["N", 0.1649, 0.6671, 0.5639], ["N", 0.3365, 0.0083, 0.5664], ["N", 0.1642, 0.1651, 0.5646], ["N", 0.334, 0.5018, 0.5644], ["N", 0.4956, 0.8337, 0.5641], ["N", 0.4977, 0.333, 0.5657], ["N", 0.6608, 0.6685, 0.5628], ["N", 0.836, 0.9987, 0.5645], ["N", 0.6742, 0.1653, 0.5656], ["N", 0.8293, 0.4978, 0.5636], ["N", 0.996, 0.8251, 0.5613], ["N", 0.0008, 0.3427, 0.5655], ["Ga", 0.1659, 0.6643, 0.5238], ["Ga", 0.3368, 0.0042, 0.5245], ["Ga", 0.1674, 0.1651, 0.5239], ["Ga", 0.3359, 0.5021, 0.5237], ["Ga", 0.4995, 0.8337, 0.5243], ["Ga", 0.4998, 0.3335, 0.5254], ["Ga", 0.6654, 0.6669, 0.5236], ["Ga", 0.8331, 0.9999, 0.5244], ["Ga", 0.6682, 0.1667, 0.5251], ["Ga", 0.8329, 0.4992, 0.5242], ["Ga", 0.9979, 0.8318, 0.5221], ["Ga", 0.9976, 0.3347, 0.5243], ["N", 0.0, 0.5, 0.5107], ["N", 0.1667, 0.8333, 0.5107], ["N", 0.0, 0.0, 0.5107], ["N", 0.1667, 0.3333, 0.5107], ["N", 0.3333, 0.6667, 0.5107], ["N", 0.3333, 0.1667, 0.5107], ["N", 0.5, 0.5, 0.5107], ["N", 0.6667, 0.8333, 0.5107], ["N", 0.5, 0.0, 0.5107], ["N", 0.6667, 0.3333, 0.5107], ["N", 0.8333, 0.6667, 0.5107], ["N", 0.8333, 0.1667, 0.5107], ["Ga", 0.0, 0.5, 0.4704], ["Ga", 0.1667, 0.8333, 0.4704], ["Ga", 0.0, 0.0, 0.4704], ["Ga", 0.1667, 0.3333, 0.4704], ["Ga", 0.3333, 0.6667, 0.4704], ["Ga", 0.3333, 0.1667, 0.4704], ["Ga", 0.5, 0.5, 0.4704], ["Ga", 0.6667, 0.8333, 0.4704], ["Ga", 0.5, 0.0, 0.4704], ["Ga", 0.6667, 0.3333, 0.4704], ["Ga", 0.8333, 0.6667, 0.4704], ["Ga", 0.8333, 0.1667, 0.4704], ["N", 0.1667, 0.6667, 0.4572], ["N", 0.3333, 1.0, 0.4572], ["N", 0.1667, 0.1667, 0.4572], ["N", 0.3333, 0.5, 0.4572], ["N", 0.5, 0.8333, 0.4572], ["N", 0.5, 0.3333, 0.4572], ["N", 0.6667, 0.6667, 0.4572], ["N", 0.8333, 1.0, 0.4572], ["N", 0.6667, 0.1667, 0.4572], ["N", 0.8333, 0.5, 0.4572], ["N", 0.0, 0.8333, 0.4572], ["N", 1.0, 0.3333, 0.4572], ["Ga", 0.1667, 0.6667, 0.417], ["Ga", 0.3333, 1.0, 0.417], ["Ga", 0.1667, 0.1667, 0.417], ["Ga", 0.3333, 0.5, 0.417], ["Ga", 0.5, 0.8333, 0.417], ["Ga", 0.5, 0.3333, 0.417], ["Ga", 0.6667, 0.6667, 0.417], ["Ga", 0.8333, 1.0, 0.417], ["Ga", 0.6667, 0.1667, 0.417], ["Ga", 0.8333, 0.5, 0.417], ["Ga", 0.0, 0.8333, 0.417], ["Ga", 1.0, 0.3333, 0.417], ["N", 0.0, 0.5, 0.4038], ["N", 0.1667, 0.8333, 0.4038], ["N", 0.0, 0.0, 0.4038], ["N", 0.1667, 0.3333, 0.4038], ["N", 0.3333, 0.6667, 0.4038], ["N", 0.3333, 0.1667, 0.4038], ["N", 0.5, 0.5, 0.4038], ["N", 0.6667, 0.8333, 0.4038], ["N", 0.5, 0.0, 0.4038], ["N", 0.6667, 0.3333, 0.4038], ["N", 0.8333, 0.6667, 0.4038], ["N", 0.8333, 0.1667, 0.4038], ["Ga", 0.0, 0.5, 0.3635], ["Ga", 0.1667, 0.8333, 0.3635], ["Ga", 0.0, 0.0, 0.3635], ["Ga", 0.1667, 0.3333, 0.3635], ["Ga", 0.3333, 0.6667, 0.3635], ["Ga", 0.3333, 0.1667, 0.3635], ["Ga", 0.5, 0.5, 0.3635], ["Ga", 0.6667, 0.8333, 0.3635], ["Ga", 0.5, 0.0, 0.3635], ["Ga", 0.6667, 0.3333, 0.3635], ["Ga", 0.8333, 0.6667, 0.3635], ["Ga", 0.8333, 0.1667, 0.3635], ["N", 0.1667, 0.6667, 0.3504], ["N", 0.3333, 1.0, 0.3504], ["N", 0.1667, 0.1667, 0.3504], ["N", 0.3333, 0.5, 0.3504], ["N", 0.5, 0.8333, 0.3504], ["N", 0.5, 0.3333, 0.3504], ["N", 0.6667, 0.6667, 0.3504], ["N", 0.8333, 1.0, 0.3504], ["N", 0.6667, 0.1667, 0.3504], ["N", 0.8333, 0.5, 0.3504], ["N", 0.0, 0.8333, 0.3504], ["N", 1.0, 0.3333, 0.3504], ["H", 0.3333, 1.0, 0.3294], ["H", 0.1667, 0.1667, 0.3294], ["H", 0.3333, 0.5, 0.3294], ["H", 0.5, 0.8333, 0.3294], ["H", 0.6667, 0.6667, 0.3294], ["H", 0.6667, 0.1667, 0.3294], ["H", 0.8333, 0.5, 0.3294], ["H", 0.0, 0.8333, 0.3294], ["H", 1.0, 0.3333, 0.3294], ["Ga", 0.0002, 0.5047, 0.9939], ["Ga", 0.1668, 0.828, 1.0], ["Ga", 0.0071, 0.9989, 0.997], ["Ga", 0.1632, 0.3391, 0.9944], ["Ga", 0.3331, 0.6661, 0.9998], ["Ga", 0.3363, 0.1696, 0.0059], ["Ga", 0.4964, 0.4957, 0.9962], ["Ga", 0.6644, 0.8293, 0.0063], ["Ga", 0.5017, 0.001, 0.9979], ["Ga", 0.6744, 0.3337, 0.9989], ["Ga", 0.8312, 0.6635, 0.0007], ["Ga", 0.8374, 0.17, 0.0065], ["N", 0.17, 0.6671, 0.0137], ["N", 0.335, 1.0, 0.0126], ["N", 0.1672, 0.17, 0.0114], ["N", 0.3318, 0.4978, 0.0121], ["N", 0.5014, 0.8367, 0.0133], ["N", 0.5058, 0.3335, 0.013], ["N", 0.6625, 0.6629, 0.0135], ["N", 0.837, 0.9985, 0.0113], ["N", 0.6666, 0.1636, 0.0132], ["N", 0.8327, 0.4996, 0.0137], ["N", 0.0013, 0.8337, 0.0128], ["N", 0.0028, 0.3338, 0.0133], ["Ga", 0.1661, 0.6655, 0.0528], ["Ga", 0.3329, 0.9981, 0.0535], ["Ga", 0.1652, 0.1686, 0.0527], ["Ga", 0.3327, 0.4991, 0.052], ["Ga", 0.4976, 0.8331, 0.0537], ["Ga", 0.503, 0.3358, 0.0533], ["Ga", 0.6658, 0.6634, 0.0537], ["Ga", 0.8354, 1.0, 0.0541], ["Ga", 0.665, 0.1668, 0.0537], ["Ga", 0.8345, 0.4998, 0.0528], ["Ga", 0.0003, 0.8329, 0.0528], ["Ga", 0.0037, 0.3373, 0.053], ["N", 0.0, 0.5, 0.0666], ["N", 0.1667, 0.8333, 0.0666], ["N", 0.0, 0.0, 0.0666], ["N", 0.1667, 0.3333, 0.0666], ["N", 0.3333, 0.6667, 0.0666], ["N", 0.3333, 0.1667, 0.0666], ["N", 0.5, 0.5, 0.0666], ["N", 0.6667, 0.8333, 0.0666], ["N", 0.5, 0.0, 0.0666], ["N", 0.6667, 0.3333, 0.0666], ["N", 0.8333, 0.6667, 0.0666], ["N", 0.8333, 0.1667, 0.0666], ["Ga", 0.0, 0.5, 0.1069], ["Ga", 0.1667, 0.8333, 0.1069], ["Ga", 0.0, 0.0, 0.1069], ["Ga", 0.1667, 0.3333, 0.1069], ["Ga", 0.3333, 0.6667, 0.1069], ["Ga", 0.3333, 0.1667, 0.1069], ["Ga", 0.5, 0.5, 0.1069], ["Ga", 0.6667, 0.8333, 0.1069], ["Ga", 0.5, 0.0, 0.1069], ["Ga", 0.6667, 0.3333, 0.1069], ["Ga", 0.8333, 0.6667, 0.1069], ["Ga", 0.8333, 0.1667, 0.1069], ["N", 0.1667, 0.6667, 0.12], ["N", 0.3333, 1.0, 0.12], ["N", 0.1667, 0.1667, 0.12], ["N", 0.3333, 0.5, 0.12], ["N", 0.5, 0.8333, 0.12], ["N", 0.5, 0.3333, 0.12], ["N", 0.6667, 0.6667, 0.12], ["N", 0.8333, 1.0, 0.12], ["N", 0.6667, 0.1667, 0.12], ["N", 0.8333, 0.5, 0.12], ["N", 0.0, 0.8333, 0.12], ["N", 1.0, 0.3333, 0.12], ["Ga", 0.1667, 0.6667, 0.1603], ["Ga", 0.3333, 1.0, 0.1603], ["Ga", 0.1667, 0.1667, 0.1603], ["Ga", 0.3333, 0.5, 0.1603], ["Ga", 0.5, 0.8333, 0.1603], ["Ga", 0.5, 0.3333, 0.1603], ["Ga", 0.6667, 0.6667, 0.1603], ["Ga", 0.8333, 1.0, 0.1603], ["Ga", 0.6667, 0.1667, 0.1603], ["Ga", 0.8333, 0.5, 0.1603], ["Ga", 0.0, 0.8333, 0.1603], ["Ga", 1.0, 0.3333, 0.1603], ["N", 0.0, 0.5, 0.1735], ["N", 0.1667, 0.8333, 0.1735], ["N", 0.0, 0.0, 0.1735], ["N", 0.1667, 0.3333, 0.1735], ["N", 0.3333, 0.6667, 0.1735], ["N", 0.3333, 0.1667, 0.1735], ["N", 0.5, 0.5, 0.1735], ["N", 0.6667, 0.8333, 0.1735], ["N", 0.5, 0.0, 0.1735], ["N", 0.6667, 0.3333, 0.1735], ["N", 0.8333, 0.6667, 0.1735], ["N", 0.8333, 0.1667, 0.1735], ["Ga", 0.0, 0.5, 0.2137], ["Ga", 0.1667, 0.8333, 0.2137], ["Ga", 0.0, 0.0, 0.2137], ["Ga", 0.1667, 0.3333, 0.2137], ["Ga", 0.3333, 0.6667, 0.2137], ["Ga", 0.3333, 0.1667, 0.2137], ["Ga", 0.5, 0.5, 0.2137], ["Ga", 0.6667, 0.8333, 0.2137], ["Ga", 0.5, 0.0, 0.2137], ["Ga", 0.6667, 0.3333, 0.2137], ["Ga", 0.8333, 0.6667, 0.2137], ["Ga", 0.8333, 0.1667, 0.2137], ["N", 0.1667, 0.6667, 0.2269], ["N", 0.3333, 1.0, 0.2269], ["N", 0.1667, 0.1667, 0.2269], ["N", 0.3333, 0.5, 0.2269], ["N", 0.5, 0.8333, 0.2269], ["N", 0.5, 0.3333, 0.2269], ["N", 0.6667, 0.6667, 0.2269], ["N", 0.8333, 1.0, 0.2269], ["N", 0.6667, 0.1667, 0.2269], ["N", 0.8333, 0.5, 0.2269], ["N", 0.0, 0.8333, 0.2269], ["N", 1.0, 0.3333, 0.2269], ["H", 0.3333, 1.0, 0.2479], ["H", 0.1667, 0.1667, 0.2479], ["H", 0.3333, 0.5, 0.2479], ["H", 0.5, 0.8333, 0.2479], ["H", 0.6667, 0.6667, 0.2479], ["H", 0.6667, 0.1667, 0.2479], ["H", 0.8333, 0.5, 0.2479], ["H", 0.0, 0.8333, 0.2479], ["H", 1.0, 0.3333, 0.2479], ["N", 0.1438, 0.3434, 0.9556], ["Dy", 0.6475, 0.4587, 0.7672], ["Dy", 0.5234, 0.8962, 0.8555], ["O", 0.3618, 0.6912, 0.9625], ["Dy", 0.4378, 0.6087, 0.8194], ["O", 0.5539, 0.5862, 0.7853], ["Dy", 0.113, 0.6952, 0.8785], ["N", 0.8863, 0.2758, 0.7799], ["O", 0.0442, 0.9525, 0.6104], ["O", 0.0943, 0.1072, 0.6842], ["N", 0.9208, 0.5854, 0.9138], ["O", 0.6505, 0.8483, 0.6143], ["O", 0.5031, 0.9639, 0.9015], ["Dy", 0.7115, 0.0265, 0.6427], ["Dy", 0.3377, 0.8317, 0.9361], ["O", 0.8486, 0.289, 0.9085], ["N", 0.8621, 0.6484, 0.6713], ["N", 0.5634, 0.2764, 0.9011], ["Dy", 0.6706, 0.4801, 0.9391], ["N", 0.5481, 0.902, 0.678], ["O", 0.0536, 0.0166, 0.8236], ["Dy", 0.2189, 0.9407, 0.823], ["N", 0.6709, 0.5166, 0.85], ["Dy", 0.3745, 0.0521, 0.8848], ["O", 0.4753, 0.3958, 0.738], ["N", 0.2052, 0.8755, 0.6607], ["O", 0.5391, 0.5936, 0.6756], ["O", 0.5033, 0.0033, 0.9604], ["Dy", 0.0051, 0.7573, 0.6336], ["Dy", 0.0311, 0.4164, 0.8129], ["O", 0.9772, 0.4348, 0.6784], ["O", 0.1098, 0.6615, 0.7388], ["Dy", 0.4528, 0.36, 0.869], ["O", 0.1006, 0.3639, 0.7336], ["O", 0.8262, 0.8985, 0.8613], ["O", 0.846, 0.9356, 0.6569], ["O", 0.3117, 0.4206, 0.8451], ["Dy", 0.8617, 0.0387, 0.8272], ["O", 0.0761, 0.8805, 0.7156], ["Dy", 0.6439, 0.1612, 0.9273], ["O", 0.868, 0.0911, 0.7167], ["N", 0.9875, 0.5488, 0.6198], ["Dy", 0.8024, 0.4245, 0.6523], ["O", 0.5607, 0.3582, 0.6673], ["O", 0.1734, 0.8211, 0.9623], ["O", 0.5225, 0.7051, 0.8599], ["O", 0.7592, 0.431, 0.7304], ["O", 0.0276, 0.0004, 0.9594], ["O", 0.423, 0.0893, 0.7163], ["Dy", 0.2413, 0.0323, 0.691], ["Dy", 0.1393, 0.5015, 0.6417], ["Dy", 0.7013, 0.6926, 0.8764], ["Dy", 0.2113, 0.2296, 0.8183], ["Dy", 0.8931, 0.9013, 0.6997], ["N", 0.2567, 0.6441, 0.6757], ["Dy", 0.1474, 0.3718, 0.8778], ["O", 0.3183, 0.3711, 0.9028], ["Dy", 0.0266, 0.7846, 0.7561], ["N", 0.1936, 0.5717, 0.9058], ["Dy", 0.7862, 0.4188, 0.8807], ["O", 0.0342, 0.793, 0.8464], ["O", 0.4214, 0.6703, 0.7425], ["O", 0.5138, 0.0063, 0.6174], ["Dy", 0.9987, 0.8032, 0.9384], ["Dy", 0.005, 0.4547, 0.9336], ["O", 0.3147, 0.8691, 0.8553], ["N", 0.9686, 0.5072, 0.8482], ["Dy", 0.0622, 0.1115, 0.638], ["Dy", 0.6102, 0.0718, 0.7079], ["O", 0.2412, 0.5346, 0.792], ["Dy", 0.8729, 0.6128, 0.8262], ["Dy", 0.9743, 0.1533, 0.7588], ["Dy", 0.6864, 0.7099, 0.6403], ["O", 0.5598, 0.9585, 0.7522], ["O", 0.8922, 0.5776, 0.7812], ["Dy", 0.9419, 0.446, 0.7481], ["O", 0.0575, 0.1559, 0.8948], ["N", 0.8354, 0.6393, 0.9027], ["Dy", 0.0836, 0.6767, 0.6927], ["O", 0.1719, 0.3324, 0.6542], ["N", 0.2353, 0.9147, 0.7772], ["Dy", 0.1638, 0.1802, 0.9319], ["N", 0.3133, 0.1448, 0.8495], ["O", 0.9064, 0.1669, 0.6165], ["N", 0.1663, 0.9193, 0.9039], ["N", 0.2053, 0.2174, 0.7718], ["Dy", 0.3616, 0.1411, 0.7568], ["O", 0.6679, 0.3191, 0.6153], ["O", 0.8024, 0.9787, 0.7839], ["Dy", 0.6433, 0.7891, 0.761], ["Dy", 0.3398, 0.517, 0.9367], ["Dy", 0.3132, 0.4411, 0.7554], ["Dy", 0.3997, 0.4007, 0.6488], ["Dy", 0.6574, 0.1062, 0.788], ["O", 0.3063, 0.6582, 0.6153], ["Dy", 0.0329, 0.2766, 0.6937], ["O", 0.6928, 0.3196, 0.9615], ["O", 0.808, 0.6752, 0.6114], ["O", 0.6815, 0.0721, 0.8321], ["Dy", 0.4455, 0.695, 0.6978], ["Dy", 0.049, 0.981, 0.8709], ["O", 0.5551, 0.2369, 0.7798], ["Dy", 0.6685, 0.5295, 0.7028], ["O", 0.0349, 0.2537, 0.8359], ["O", 0.4679, 0.8151, 0.8069], ["N", 0.4896, 0.4706, 0.9587], ["O", 0.508, 0.5348, 0.6158], ["Dy", 0.3664, 0.8247, 0.6467], ["N", 0.3225, 0.2043, 0.6225], ["O", 0.8161, 0.6643, 0.9637], ["Dy", 0.3416, 0.7819, 0.7692], ["N", 0.7632, 0.7331, 0.7323], ["O", 0.6938, 0.1927, 0.667], ["Dy", 0.5007, 0.1761, 0.64]]}, "definitions": "The barrier for holes is the channel's valence edge less the insulator's, and that for electrons is the insulator's conduction edge less the channel's. By our own rule, the glass's valence edge passes over one filled level for every 20 anions, which in oxides usually puts it 0.2 to 0.7 eV under the highest, and with nitrogen can put it further. Its conduction edge passes over up to as many empty levels that are spread over fewer than ten atoms.", "run_times": ["r²SCAN and HSE06 on the channel's crystal in our DFT code (4 atoms): 11 s on 16 vCPUs (Intel Xeon).", "melt, quench and vibrations of the glass with PET-MAD, 6 runs (99 atoms): 1,450 to 2,124 s each on 4 vCPUs (AMD EPYC).", "r²SCAN relaxation of the glass in our DFT code, 6 runs (99 atoms): 302 to 860 s each on 16 vCPUs (Intel Xeon).", "levels of the glass in our DFT code, once with HSE06 and twice with dielectric-dependent PBE0, 6 runs (99 atoms): 347 to 723 s each on 16 vCPUs (Intel Xeon).", "melt and quench of the insulator on the channel with PET-MAD, 10 runs (282 atoms): 694 to 2,727 s each on 16 vCPUs (AMD EPYC, Intel Xeon).", "r²SCAN relaxation of the stack in our DFT code, 10 runs (372 atoms): 492 to 1,086 s each on 16 vCPUs (Intel Xeon)."]}